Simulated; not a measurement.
{"formula": "KMgIrCl6", "space_group": "P-31c", "property": "spin–orbit splittings at the band edges", "method": {"name": "r²SCAN with spin–orbit coupling", "program": "dft", "known_error": "In our tests on 11 semiconductors with no atom heavier than tellurium, r²SCAN's split-off energies were typically 5% under the measured ones (in Carrier and Wei, arXiv:cond-mat/0403409), while its gaps are usually too narrow, and its spin splittings have had only one test against measurement (Sakano et al., arXiv:1205.3005)."}, "notes": ["The bands, and so the gap, were made self-consistent with spin–orbit coupling, with no atom moved.", "The crystal has an inversion, which with time reversal keeps every level twofold, so no band's spins are split.", "The remaining notes are on the crystal's structure and ground state.", "In our tests on compounds of Rh, Ir, Pd, Pt or Au with oxygen or a halogen, the gap in r²SCAN+rVV10 was typically 30 to 50% narrower than HSE06's, which may itself be too wide.", "With spin–orbit coupling a gap in r²SCAN+rVV10 is usually too narrow, so it needn't be nearer the real one than the gap without."], "values": {"r²SCAN_gap_without_the_coupling_eV": 2.67, "r²SCAN_gap_with_the_coupling_eV": 2.5, "valence_top_at": "M", "conduction_bottom_at": "K", "valence_spin_splitting_meV": 0, "valence_spin_splitting_coefficient_α_eV_Å": 0, "conduction_spin_splitting_meV": 0, "conduction_spin_splitting_coefficient_α_eV_Å": 0}, "structure": {"cell": {"a": 6.256, "c": 13.751}, "sites": [["K", "2b", 0, 0, 0], ["Mg", "2c", "1/3", "2/3", 0.25], ["Ir", "2d", "2/3", "1/3", 0.25], ["Cl", "12i", 0.0166, 0.37, 0.651]], "relaxed_in": "r²SCAN+rVV10", "starting_structure": "a calculated one from the Alexandria database"}, "ground_state": {"method": "r²SCAN+rVV10", "program": "dft", "energy_above_hull_meV_per_atom": 26, "magnetic_order": "none"}, "notes_on_the_results": {"notes": ["Without the coupling, neither edge is a threefold level that lies clear of the other bands, so no split-off energy is given."]}, "run_times": {"this_property": ["r²SCAN single point, 2 runs (18 atoms): 5 s (32 k-points) and 8 s (108 k-points) on 4 vCPUs (AMD EPYC).", "r²SCAN single point with band energies, 3 runs (18 atoms, 32 k-points): from 8 s (bands at 42 k-points) to 15 s (bands at 61 k-points) on 16 vCPUs, summing to 32 s.", "r²SCAN+SOC single point with band energies (18 atoms, 32 k-points, with a search for the band edges over many further k-points): 18 s on 16 vCPUs (Intel Xeon).", "Together these used 14 vCPU-minutes."]}}